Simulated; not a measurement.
{"formula": "LaCo2SnSb", "space_group": "P4/nmm", "property": "magnetic ground state among collinear orders", "method": {"name": "r²SCAN", "program": "dft", "known_error": "On metals of V to Ni other than oxides and halides in our tests, it told rightly whether a magnet has a net moment or is an antiferromagnet in 82 of 96, made strong magnets' net moments 14% too large on average, and gave moments to 13 of 22 that have no magnetic order. Its competing phases and elements may have used any of our builds. Put on one zero, their energies agreed within 0.13 meV per atom in nine of ten, but about one magnetic run in fifty ended in another state."}, "notes": ["The moments are spins alone, and a site's is that within a sphere whose radius is about 0.4 of its atom's shortest bond.", "A label such as Co1 counts that element's sites, in the structure's order.", "The values with spin–orbit coupling rest on a further run, with no atom moved and the spins started along c. All the others leave it out.", "r²SCAN puts the magnetic metals Cr, Fe and Co too low in energy beside many of their compounds, so one that has been made can seem unstable, most of all where that element is among its competing phases. r²SCAN puts grey tin, the reference for Sn, about 0.1 eV per atom too far below white tin, the metal (against the real difference in Mehl et al., arXiv:2010.07168). So a metal's formation energy can be about 0.1 eV too high for each Sn atom, as our fit to measured intermetallics also finds, with a wide scatter. That changes its energy above the hull only where elemental Sn is a competing phase.", "Plain r²SCAN's moments in the antiferromagnetic metals that we tested were about right where the measured ones are large, but 1 to 2 μB too high where those are about 2 μB or less. Plain r²SCAN also gives moments, small or large, to many metals that have no magnetic order."], "caution": "Some of these results are doubtful; see the notes after them.", "values": {"magnetic_order": "antiferromagnetic", "kind_of_order_is_decided_in_this_method": false, "net_moment_μB_per_formula_unit": 0.0, "site_moments_μB": {"Co1": [1.18, -1.18], "Co2": [0.38, -0.38]}, "with_spin_orbit": {"sizes_of_spin_moments_μB": {"Co": {"from": 0.41, "to": 1.19}}}, "without_it_on_the_same_k_points": {"sizes_of_spin_moments_μB": {"Co": {"from": 0.41, "to": 1.19}}}, "list_of_orders": [{"order": "the ground state's order (spins opposed in none of the Co1–Co1 pairs at 3.13 Å, all of the Co2–Co2 pairs at 4.08 Å, all of the Co1–Co2 pairs at 4.39 Å and none at 6.78 Å)", "energy_meV_per_magnetic_atom": -1.8}, {"order": "parallel spins", "energy_meV_per_magnetic_atom": 0}, {"order": "spins opposed in 1/4 of the Co1–Co1 pairs at 3.13 Å, none of the Co2–Co2 pairs at 4.08 Å, all of the Co1–Co2 pairs at 4.39 Å and all at 6.78 Å (0.7 to 1.2 μB on only 3/4 of the Co)", "energy_meV_per_magnetic_atom": 15.2}, {"order": "spins opposed in all of the Co1–Co1 pairs at 3.13 Å (1.3 μB on only half of the Co)", "energy_meV_per_magnetic_atom": 102}]}, "structure": {"origin_choice": 2, "cell": {"a": 4.43, "c": 10.188}, "sites": [["La", "2c", 0.25, 0.25, 0.2406], ["Co", "2a", 0.75, 0.25, 0], ["Co", "2c", 0.25, 0.25, 0.6285], ["Sn", "2b", 0.75, 0.25, 0.5], ["Sb", "2c", 0.25, 0.25, 0.8728]], "relaxed_in": "r²SCAN", "starting_structure": "a calculated one from the Open Quantum Materials Database"}, "ground_state": {"method": "r²SCAN", "program": "dft", "energy_above_hull_meV_per_atom": 197}, "notes_on_the_results": {"notes": ["By their coarse meshes of k-points, the list's energies can be several meV off.", "The magnetic order is undecided, since the lowest states are too close to rank with confidence. One of them has a net moment of 0.7 μB per formula unit, and the values are for another. Spins are parallel out to 9.91 Å, and opposed in all of the Co1–Co1 pairs at 10.19 Å and in all at 10.66 Å. That leaves out the Co atoms with smaller moments. The spins form alternating (001) layers, 10.2 Å apart.", "This is the lowest state found from ten collinear starts. The list's distances and energies, per magnetic atom, are from rougher runs with fewer k-points, on the structure relaxed from parallel spins. With the full k-points, and relaxed only where that promised a gain, this state lies 2.8 meV per magnetic atom below the state whose large Co spins are parallel. Relaxing this order promised next to no gain, so its structure is the one to which the parallel start relaxed. The list leaves out further states, from +31 up. The atoms that count as magnetic here are half of the Co."]}}